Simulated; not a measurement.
{"formula": "Tl2AgVCl6", "space_group": "C2/m", "property": "magnetic ground state among collinear orders", "method": {"name": "r²SCAN+U+rVV10 (U = 1 eV on V)", "program": "dft", "known_error": "On oxides and halides with a U in our tests, it told rightly whether a magnet has a net moment or is an antiferromagnet in 158 of 184, missed measured ordered moments by 0.3 μB on average, and gave an order to 10 of 11 that really have none. Its competing phases and elements may have used any of our builds. Put on one zero, their energies agreed within 0.13 meV per atom in nine of ten, but about one magnetic run in fifty ended in another state."}, "notes": ["The moments are spins alone, and a site's is that within a sphere whose radius is about 0.4 of its atom's shortest bond.", "The values with spin–orbit coupling rest on a further run, with no atom moved and the spins started along c. All the others leave it out.", "In our tests on five chlorides and bromides, the gap in r²SCAN with a U was up to 1.5 eV too narrow.", "With a U, an order of the d orbitals can distort a crystal far more than it really does."], "caution": "Some of these results are doubtful; see the notes after them.", "structure": {"cell": {"a": 11.955, "b": 6.867, "c": 6.44, "beta": 91.46}, "sites": [["Tl", "4i", 0.3348, 0, 0.6846], ["Ag", "2a", 0, 0, 0], ["V", "2c", 0, 0, 0.5], ["Cl", "4i", 0.1638, 0, 0.2903], ["Cl", "8j", 0.0833, 0.2476, 0.7149]], "relaxed_in": "r²SCAN+U+rVV10 (U = 1 eV on V)", "starting_structure": "a calculated one, made by putting other elements into a structure from the Materials Project or the Crystallography Open Database and relaxing it with the learned potential PET-OMat"}, "values": {"magnetic_order": "antiferromagnetic", "kind_of_order_is_decided_in_this_method": true, "net_moment_μB_per_formula_unit": 0.0, "site_moments_μB": {"V": [1.76, -1.76]}, "with_spin_orbit": {"sizes_of_spin_moments_μB": {"V": 1.76}}, "without_it_on_the_same_k_points": {"sizes_of_spin_moments_μB": {"V": 1.76}}, "list_of_orders": [{"order": "the ground state's order (spins opposed in all of the V–V pairs at 6.44 Å, none at 6.87 Å and all at 6.89 Å)", "energy_meV_per_magnetic_atom": -1.1}, {"order": "spins opposed in all of the V–V pairs at 6.44 Å, all at 6.87 Å and half at 6.89 Å", "energy_meV_per_magnetic_atom": -0.8}, {"order": "spins opposed in none of the V–V pairs at 6.44 Å, none at 6.87 Å and all at 6.89 Å", "energy_meV_per_magnetic_atom": -0.8}, {"order": "spins opposed in none of the V–V pairs at 6.44 Å, all at 6.87 Å and half at 6.89 Å", "energy_meV_per_magnetic_atom": -0.5}, {"order": "parallel spins", "energy_meV_per_magnetic_atom": 0}]}, "ground_state": {"method": "r²SCAN+U+rVV10", "program": "dft", "energy_above_hull_meV_per_atom": 20}, "notes_on_the_results": {"notes": ["By their coarse meshes of k-points, the list's energies can be several meV off.", "The crystal's relaxation began in space group P-3m1 with 10 atoms in the primitive cell, and didn't keep that symmetry.", "Spins are opposed in all of the V–V pairs at 6.44 Å and in none at 6.87 Å. With its spins parallel, the net moment is 2.00 μB per formula unit, which counts the spin outside the spheres too.", "This is the lowest state found from seven collinear starts. The list's distances and energies, per V, are from rougher runs with fewer k-points, on the structure relaxed from parallel spins. With the full k-points, and relaxed only where that promised a gain, this state lies 1.1 meV per V below parallel spins. Relaxing this order promised next to no gain, so its structure is the one to which the parallel start relaxed. The list leaves out further states, from −0.2 up.", "The electrons with a U may settle in several states, and this is the lowest that a search found in this cell. The orbitals with a U have less symmetry than the starting structure, and the atoms were free to follow. A run that starts from free atoms' orbitals, with high parallel spins, ends instead in a metal. That lies 33 meV per atom above the lowest state that a search of the orbitals finds, with both on a starting guess that a learned potential had relaxed and DFT hadn't."]}}